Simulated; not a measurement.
{"formula": "C6H12MnO14P2", "space_group": "P-1", "property": "Bader charges", "method": {"name": "r²SCAN+U+rVV10 (U = 1.7 eV on Mn), with Bader's analysis of the density", "program": "our DFT code", "known_error": "In our tests on over 100 crystals, our DFT code's and VASP's mean charges of an element differed by 0.01 e in the median, and by about 0.3 e at most, in perchlorates, where our DFT code's match a calculation with all the electrons."}, "notes": ["Sites are numbered by element in the order of the structure's list, and are given only where an element's atoms differ by 0.05 e or more.", "A Bader charge is not an oxidation state: in a salt it's usually smaller, and in an alloy it also counts how the atoms share the space.", "Our own script averages the atoms' charges, and gives any maximum of the density on a bond between two like atoms of a non-metal or metalloid to those atoms.", "The remaining notes are on the crystal's structure and ground state.", "In our tests on oxides of divalent Mn or Ni, the gap in r²SCAN with a U was mostly too narrow, by up to 1.8 eV.", "r²SCAN+U+rVV10 can choose the wrong magnetic order, or give one to a crystal that really has none."], "caution": "The crystal's structure or ground state is in some doubt; see the notes after the results.", "values": {"mean_charges_e": {"Mn": 1.64, "H": 0.47, "C": 0.73, "P": 3.87, "O": -1.39}, "charges_of_unlike_sites_e": {"H1": 0.13, "H2": 0.09, "H3": 0.63, "H4": 0.67, "H5": 0.65, "H6": 0.66, "C1": 0.47, "C2": 0.03, "C3": 1.69, "O1": -1.39, "O2": -1.56, "O3": -1.54, "O4": -1.26, "O5": -1.25, "O6": -1.23, "O7": -1.47}, "mean_basin_volumes_Å3": {"Mn": 10.1, "H": 2.9, "C": 8.5, "P": 2.9, "O": 15.9}}, "structure": {"cell": {"a": 5.222, "b": 5.422, "c": 11.547, "alpha": 83.24, "beta": 87.37, "gamma": 85.91}, "sites": [["Mn", "1a", 0, 0, 0], ["H", "2i", -0.0074, 0.9456, 0.3948], ["H", "2i", 0.2537, 0.0189, 0.2847], ["H", "2i", 0.2404, 0.1786, 0.7821], ["H", "2i", 0.3988, 0.7876, 0.8269], ["H", "2i", 0.4451, 0.1478, 0.8794], ["H", "2i", 0.4898, 0.7134, 0.4881], ["C", "2i", 0.007, 0.6827, 0.6743], ["C", "2i", 0.0874, 0.0814, 0.3352], ["C", "2i", 0.2322, 0.5993, 0.6025], ["P", "2i", 0.2675, 0.4738, 0.138], ["O", "2i", 0.0848, 0.5122, 0.2536], ["O", "2i", 0.1644, 0.2846, 0.0732], ["O", "2i", 0.2853, 0.7373, 0.0817], ["O", "2i", 0.2979, 0.069, 0.8502], ["O", "2i", 0.2969, 0.3757, 0.6017], ["O", "2i", 0.3479, 0.7795, 0.5413], ["O", "2i", 0.4624, 0.6154, 0.8123]], "relaxed_in": "r²SCAN+U+rVV10 (U = 1.7 eV on Mn)", "starting_structure": "a measured one from the Crystallography Open Database"}, "ground_state": {"method": "r²SCAN+U+rVV10", "program": "our DFT code", "energy_above_hull_meV_per_atom": 132, "magnetic_order": "ferromagnetic", "kind_of_order_is_decided_in_this_method": false}, "notes_on_the_results": {"notes": ["The remaining notes are on the crystal's structure and ground state.", "Its volume ends 6% smaller than in the measured structure from which it began. The calculation leaves out thermal and zero-point expansion.", "The magnetic order is undecided, since the lowest states are too close to rank with confidence."]}, "run_times": {"this_property": ["Our DFT code, r²SCAN+U+rVV10 single point with Bader charges (35 atoms, 128 k-points, spin-polarised): 54 s on 16 vCPUs (AMD EPYC)."]}}